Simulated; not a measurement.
{"film": "Mo2N", "face": "β-Mo₂N(001)", "precursor": "Mo(C6H6)2", "co_reactants": ["H2", "NH3"], "abbreviations": {"C6H6": "benzene, C6H6"}, "about": "A calculated cycle of thermal atomic layer deposition (ALD), in growth on one face of the film itself, so it says nothing of nucleation on another material. Its values are calculated, and use a measurement only where they say so. The precursor and the process may never have been tried, and volatility wasn't calculated. * marks an adsorbed species, (g) a gas and (s) a solid. Formulas show which atoms are joined, and no multiple bonds.", "caveat": "In rev-vdW-DF2's tests of this slab with Cl, CO and an adatom, a finer k-mesh than the energies' moved an energy of adsorption by up to 0.03 eV (1.3%), a wider cell (where the site was the same) by 0.01 eV (0.4%), and more held layers by 0.01 eV (0.6%), where the percentages are of those energies' mean size. In rev-vdW-DF2 3.5% of the bulk crystal's phonon modes are imaginary, down to 125i cm⁻¹, so it may distort, though this slab didn't. By that functional's static energies this ending would take up more N wherever the film is stable, so a lone fragment here binds to a face that would probably be partly covered. Vibrations are taken on a rigid slab, so by the reduced mass the stretch of a bond to one of its N, other than H's, can be a quarter or more too low. The film is taken to be this form of the crystal, though it may grow in another, or be amorphous.", "series": ["Thermal ALD on β-Mo₂N(001) with H2 and then NH3, in which the metal's precursor changes", "Thermal ALD on β-Mo₂N(001) from Mo(C6H6)2, in which the co-reactant changes", "Thermal ALD from Mo(C6H6)2 and H2 and then NH3, in which the film or its face changes"], "conditions": "Mo(C6H6)2 at 10 Pa for 2 s, then H2 at 100 Pa for 10 s, then NH3 at 100 Pa for 10 s, each followed by 5 s in vacuum.", "method": {"slab": "The slab was cut from the crystal at rev-vdW-DF2's lattice (a = 4.244, c = 7.987 Å), and is 10.3 Å thick, with its lowest 67% of atoms held and Mo and N outermost. In rev-vdW-DF2 it had the lowest surface energy of 12 endings with the film's own formula, of 8 low-index faces that aren't polar, each in its smallest cell.", "dft": "Plane-wave PAW DFT in our DFT code. Each adsorbed fragment and each step was calculated alone on a slab about 11 to 14 Å wide. Learned potentials proposed poses and paths, and rev-vdW-DF2 gave the structures and the adsorbates' harmonic vibrations. r²SCAN+rVV10, optB88-vdW and RPBE are single points on those. optB88-vdW is close kin to rev-vdW-DF2, so their agreement shows little. RPBE has no dispersion, and can leave a molecule unbound on those structures, which acts as a false barrier to its landing, so its kinetics means little for bulky precursors.", "network": "The steps were listed by rule: the loss of each ligand, the scissions of small fragments, chosen transfers of H and of ligands, and the ways to volatile products. A step outside that list may be faster. A metal complex or silane that any of our cycles doses is taken only in the pose in which it lands, even where a step makes it on the face. Some have a form that is lower by 0.2 to about 2 eV, so such a step can be far too slow. A larger ligand breaks down only by the one or two routes that a rough search with the learned potential PET-MAD found easiest, and takes H in one order. That choice matters: for one Ru precursor, adding other cycles' carbon fragments cut the growth 7 to 600 times, and the precursor's own deposition thousands of times. On a nitride the metal can also take one NH3, or a fragment of it, which may have fewer H as ligands leave. It keeps that while its other ligands leave in one assumed order. The metal and its N then join a nitride as at a kink, bare or with one adsorbed O, or in the further run with one halogen, and nitrides can grow in every run. No N bridges two adsorbed metal atoms, and the slab's own N can be bonded to, but leaves only by way of the solid. An amine or a hydrazine gives the metal N only by breaking on the face. For crowding, species with only N, H and the metal count as a co-reactant's, whichever reactant brought their N.", "rates": "Harmonic transition-state theory, on the adsorbates' own modes less a saddle's lowest, with those under 50 cm⁻¹ raised to that, and ideal gases with their full entropy. There's no tunnelling, and equivalent paths count once. Diffusion and a molecule's landing in its adsorbed state are assumed to have no barrier. An atom joins or leaves a solid, with no barrier, as a bare adatom. On a flat face a lone one usually lies well above the solid, so the last ligand may leave more easily at a real step or island. A metal atom can also do so with one of the face's O, as at a kink, and in a further run with one halogen. Either can give etching, which may or may not be real. Where DFT's layers of a compound film's own elements, or of Al or Zn, gather into islands, atoms also pass straight between those and the solids, which can speed etching as well as growth, though a step's values are a lone adatom's. Other atoms first have to leave theirs.", "simulation": "Our own mean-field rate equations, with 15 sites a nm² and nothing fitted to measurements, ran from the clean face for up to 100 cycles. Residues can go on building up for thousands, so even a growth that isn't marked as still changing may later fall, or stop. By-products never return, one with a metal, Si or B but no C or H leaves no faster than its vapour pressure in that functional allows (where it isn't also a reactant, and the calculated solids and 100 Pa of O2 can make it up; RPBE's is often many powers of ten above the others', and can give false etching), and the face keeps its structure. In a cycle, residues stay on top and block the face, and a solid that their chemical potentials favour is only noted. The precursor was also run by itself, on the steps that all its cycles on this face share, and once more with its metal's carbides, nitrides, oxides and phosphides free to grow and one atomic layer of the film within reach. Any carbon of its own can also become graphite, with no barrier, in a third such run, and in no other. In those three its own O, and its N except on a nitride, are crowded as its other fragments are. No other solid has a surface of its own, so the model can miss the growth of an oxide that ends a real window. The cycles ended sooner only where they repeated exactly, or were very slow to integrate. Any others are marked as still changing if their deposit varied by over 5% plus 0.005 atoms a nm² in the last 30, unless they swing. A swing's mean can depend on the time steps. The metal and each calculated compound of the film's two elements can grow, with no barrier to nucleation or to mixing, though a bare metal atom reaches a compound only through its pure solid, and one atomic layer of the earlier film can react in each cycle, or in the whole of a reactant's run by itself. Many windows rest on that depth. Bare foreign adatoms that are under 1e-20 a site name no solid, unless the face also holds islands of them, or bare carbon chains.", "crowding": "A fragment's binding weakens as in DFT's layers of it, or of one with the same two or more atoms other than H, and steeply beyond the densest, which a small cell can make too sharp for a large ligand. Any other, and NH3, is raised by the layer's spreading pressure times its van der Waals footprint, and if it's volatile by at most its binding. Any attraction in DFT's layers is left out, unless single atoms gather into islands. A gas with a calculated vapour pressure counts as volatile above 1e-4 Pa, a sharp switch that can itself start or stop the growth. Only this cycle's own layers lend their curves, so another cycle on this face may crowd the same fragment differently. A molecule that may lie on top of the layer takes almost no room, so one that evaporates slowly can pile up past a layer. A metal complex's saddle is raised as its reactants are, and any other by the mean of its two sides. There are no hydrogen bonds between unlike species, so NH3 and H2O are hindered too much. In 5678 of our rev-vdW-DF2 calculations of a fragment or a saddle in a layer of another, made after this rule was chosen, the mean rise was 0.52 eV, and 0.80 eV by this rule, whose mean error was 0.50 eV (77% of the rises' mean size). 40% of those layers were of O, CO, Cl or F, and 75% on pure metals. A full layer can jam, since a step's products need their whole size in it, which can give a false lack of growth. Growth can be very sensitive to those sizes: making one residue 7% smaller cut one cycle's a hundredfold, and giving fragments that differ only in H their own sizes, in place of one, moved some onsets by over 200 K, in several functionals alike. The model also assumes that H crowds only H, that bare metal atoms crowd only each other, that a co-reactant's own O, N, halogen, Si, B, Al or Zn species crowd only each other (but for O beside a halide or oxide precursor), and that all the rest crowd each other. In DFT's layers those groups do crowd each other. The assumption stands in for a real layer's defects and for reactions on top of it, so the groups' amounts can add up to more than a real face holds. One further run has a single group. Where a layer was calculated in two cells, and its lone fragment binds more strongly in the wider one than in the narrower, that gain is left out, as is any smaller repulsion."}, "checks_against_measurements": ["This model missed our pass mark against published processes (70% of each outcome right, and temperatures within 50 K, better than guessing their median and 75% in order). So did an earlier version, whose cases guided its changes. It ran at its own doses, on flat faces, and is fitted to no case, but wasn't built blind to any. Growth counted, self-limited or not, at any temperature that the paper tried, unless one foreign solid stayed favoured. The figures are rev-vdW-DF2's. Its new cases are too few for a pass. Of 6 processes that grew the metal, it grew it in 3, but all of those are just old cases with one more dose. In 6 that grew an oxide or a nitride, it grew no metal, but nothing else either. For 7 precursors, its temperatures of decomposition were a mean 219 K from the published ones (42% of the absolute temperature; +162 K with its sign), or 120 K (23%; +40 K) if their carbon can become graphite, against 85 K for guessing their median. Many of the published ones are only upper bounds, and one is disputed. On the old cases, which are no test of the changes, it grew the metal in 19 of the 24 that did (RPBE in 4, and rev-vdW-DF2 in 2 if every adsorbate crowds every other), and wrongly in 3 of the 11 that didn't. It was off by 78 K (16%; +58 K) in 18 lowest reported temperatures of growth, against 47 K for guessing, and by 267 K (50%; +255 K) in 8 of decomposition, or 126 K (24%; +37 K) with graphite, against 86 K. Temperatures outside 50 to 650 °C count as those ends, and without graphite 9 of the 15 precursors didn't decompose below 650 °C. Most of the processes that grew the metal burn the ligands of Ru, Rh or Ir, and none confirms the model's growth from a chloride, or of a silicide or an aluminide.", "The model also missed our pass mark on published processes for Co, Cu, Ni, Pt, W and four nitrides, with no silicide or aluminide among them. They were listed beforehand, but the model was then changed after runs on closely related cycles, and a few weren't calculated. In rev-vdW-DF2 it grew the metal in 13 of 15 that did (7 if every adsorbate crowds every other, and 4 in RPBE), though two of those were only a Cu precursor's own decomposition. The count stayed at 13 until more of nitrogen's steps were added, which made it 14, but that came after these results had been seen, so the gain is no test. It grew the metal in just 2 of 12 more that had been set aside as poorer tests. It grew a conducting nitride in 2 of 10 that did, and only from 450 °C. Of 28 that gave an oxide, another nitride or nothing, it wrongly grew the conductor in 11 (4 with that crowding), and nothing in 14. With O₂ or O₃ as the only co-reactant, all 12 processes of Co, Cu, Ni and W really gave oxides, but it gave the metal in 7. It was off by a mean 122 K (23% of the absolute temperature; +89 K with its sign) in 11 lowest reported temperatures of growth, most of all on the nitrides, against 79 K for guessing their median. In 11 temperatures of decomposition, many only bounds and none on Cu or Ni, it was off by 264 K (51%; +264 K), or 135 K (26%; +84 K) with graphite, against 66 K. Those figures count as 650 °C the 2 that didn't grow below that, and the 7 that didn't decompose (1 with graphite).", "Against the tabulated enthalpies of 26 whole reactions of 12 precursors (halides, carbonyls and RuO₄), for each molecule of precursor, the mean absolute error was 1.57 eV (47% of the mean size) in rev-vdW-DF2, 1.59 (47%) in r²SCAN+rVV10, 1.94 (57%) in optB88-vdW and 1.76 (52%) in RPBE. Every one was too far uphill in every method, so the methods' spread doesn't show this error. VASP repeated three of them in all but RPBE, and was a further 0.05 to 0.36 eV uphill (2% to 13% of the error). In rev-vdW-DF2, 93 differences between them of over 0.3 eV (5.1 on average) were 15% off, and 95% had the right sign. So rev-vdW-DF2 missed our pass mark (0.5 eV and 15%). For 3 that burn two precursors' ligands, the mean absolute error was 5.53 eV (8.9% of the mean size) in rev-vdW-DF2, 4.46 (7.1%) in r²SCAN+rVV10, 5.67 (9.1%) in optB88-vdW and 4.88 (7.8%) in RPBE. So rev-vdW-DF2 missed our pass mark (the same).", "Against 15 barriers of small molecules on Ru, Rh, Ir and NiAl, derived from measurements (three are those of functionals that match molecular beams, one of them RPBE), the mean absolute error was 0.41 eV (46% of the mean size) in rev-vdW-DF2, 0.50 (55%) in r²SCAN+rVV10, 0.35 (39%) in optB88-vdW and 0.16 (18%) in RPBE. On average rev-vdW-DF2 put the 7 from the gas 0.56 eV (77%) too low, the 5 splittings on the surface 0.29 eV (31%) too low and the 3 recombinations 0.28 eV (22%) too high. In rev-vdW-DF2, 29 differences between them of over 0.2 eV (0.87 on average) were 58% off, and 86% had the right sign. So rev-vdW-DF2 missed our pass mark (0.2 eV and 25%, with differences under 50% off and 85% right in sign). RPBE met it. Trends between faces are barely tested. No measured case had a halogen, a precursor or a large ligand, or was on Mo or a silicide.", "Against 9 binding energies of H, O and small molecules on Ru, Rh and Ir, derived from measurements, the mean absolute error was 0.33 eV (29% of the mean size) in rev-vdW-DF2, 0.49 (43%) in r²SCAN+rVV10, 0.33 (29%) in optB88-vdW and 0.29 (25%) in RPBE. In rev-vdW-DF2, all of them were too strong. RPBE's error is mostly that of NH₃ and two alkanes, which it binds too weakly or not at all. In rev-vdW-DF2, 7 differences between them of over 0.2 eV (0.61 on average) were 25% off, and 100% had the right sign. So rev-vdW-DF2 missed our pass mark (0.2 eV and 25%, with differences under 50% off and 85% right in sign). Trends between faces are barely tested. No measured case had a halogen, a precursor or a large ligand, or was on Mo or a compound."], "this_network": {"fragments": 64, "steps": {"with a saddle": 88, "with no saddle on their lowest proposed path": 1, "with an estimated top": 1}, "layers": 13}, "how_steps_are_given": "Each functional's list is the reaction energy and the barrier (electronic, in eV), and log10 of the rate constant per second at 200, 300 and 400 °C. All are for the bare face, and count from reactants that lie apart, so crowding changes them. A rate is the constant times each reactant's coverage, and a landing's is for one site at its dose's pressure. The bonds and the prefactor are rev-vdW-DF2's, and the prefactor goes with the electronic barrier at 300 °C. The lists of fastest steps rank only scissions, chosen transfers and desorption, and not additions or most other reverse steps, which may be faster.", "cycle": {"simulation": "rev-vdW-DF2's at 575 °C", "outcome": "self-limited growth, off the film's composition, with solid C favoured", "its last cycle's balance for each Mo atom, to two figures, without traces but with side reactions, which an endless supply of gas can make huge": "Mo(C6H6)2(g) + 180 NH3(g) → 0.98 MoN(s) + 0.4 C6H6(g) + 3.4 C2H2(g) + 2.4 HCN(g) + 270 H2(g) + 90 N2(g) + 0.047 CH3(g) + 0.39 CH4(g)", "route": "One closed route along that cycle's net flows, for one unit of MoN. Others run beside it, so its net reaction needn't be the balance. On balance this route takes up no H2.", "net": {"reaction": "Mo(C6H6)2(g) + NH3(g) → MoN(s) + 6 C2H2(g) + 3/2 H2(g)", "electronic energy, and free energy at 200, 300 and 400 °C with each gas at 1 bar, in eV": {"rev-vdW-DF2": [12.53, 7.3, 6.38, 5.46], "r²SCAN+rVV10": [13.28, 8.06, 7.14, 6.21], "optB88-vdW": [12.07, 6.85, 5.93, 5.0], "RPBE": [11.75, 6.53, 5.61, 4.68]}, "agreement": "The functionals agree on the sign at 300 °C, where they differ by up to 1.53 eV, or 24% of its mean size."}, "doses": [{"dose": "Mo(C6H6)2", "sum": "Mo(C6H6)2(g) + 1/2 N* → 1/2 Mo2N(s) + 2 CCHCHCC* + 4 H2(g) + 2 C*", "steps": [{"step": "Mo(C6H6)2(g) → Mo(C6H6)2*", "rev-vdW-DF2": [-1.68, 0.0, 3.7, 3.7, 3.6], "r²SCAN+rVV10": [-1.9, 0.0, 3.7, 3.7, 3.6], "optB88-vdW": [-1.62, 0.0, 3.7, 3.7, 3.6], "RPBE": [0.29, 0.29, -3.3, -2.7, -2.3]}, {"step": "Mo(C6H6)2* → Mo(cyclo[CCHCHCHCHCH])(C6H6)* + H*", "rev-vdW-DF2": [-2.91, 0.28, 11.1, 11.5, 11.8], "r²SCAN+rVV10": [-3.24, 0.28, 11.1, 11.5, 11.7], "optB88-vdW": [-2.89, 0.3, 10.9, 11.3, 11.6], "RPBE": [-1.77, 0.35, 10.4, 10.9, 11.2], "bonds_at_the_saddle": "C–H 1.56 Å", "log10_prefactor": 14.0}, {"step": "Mo(cyclo[CCHCHCHCHCH])(C6H6)* → Mo(C6H6)* + cyclo[CCHCHCHCHCH]*", "rev-vdW-DF2": [0.69, 1.77, -6.1, -2.8, -0.5], "r²SCAN+rVV10": [0.92, 1.98, -8.3, -4.6, -2.0], "optB88-vdW": [0.67, 1.78, -6.2, -2.9, -0.5], "RPBE": [0.11, 2.04, -9.0, -5.2, -2.5], "bonds_at_the_saddle": "Mo–C 2.79 Å", "log10_prefactor": 12.8}, {"step": "Mo(C6H6)* → Mo(cyclo[CCHCHCHCHCH])* + H*", "rev-vdW-DF2": [0.04, 0.73, 5.7, 6.8, 7.6], "r²SCAN+rVV10": [0.06, 0.78, 5.1, 6.3, 7.2], "optB88-vdW": [0.15, 0.82, 4.7, 6.0, 6.9], "RPBE": [0.32, 0.98, 3.1, 4.6, 5.8], "bonds_at_the_saddle": "C–H 1.63 Å", "log10_prefactor": 13.2}, {"step": "Mo(cyclo[CCHCHCHCHCH])* → Mo* + cyclo[CCHCHCHCHCH]*", "rev-vdW-DF2": [0.25, 0.84, 4.5, 6.0, 7.1], "r²SCAN+rVV10": [0.38, 0.9, 3.9, 5.5, 6.6], "optB88-vdW": [0.21, 0.77, 5.2, 6.6, 7.6], "RPBE": [0.61, 1.37, -1.2, 1.3, 3.1], "bonds_at_the_saddle": "Mo–C 2.80 Å", "log10_prefactor": 13.4}, {"step": "cyclo[CCHCHCHCHCH]* → cyclo[CCCHCHCHCH]* + H*", "times": "2", "rev-vdW-DF2": [-0.09, 0.42, 9.8, 10.5, 10.9], "r²SCAN+rVV10": [-0.04, 0.45, 9.4, 10.1, 10.6], "optB88-vdW": [-0.05, 0.43, 9.7, 10.4, 10.8], "RPBE": [-0.06, 0.42, 9.8, 10.4, 10.9], "bonds_at_the_saddle": "C–H 1.72 Å", "log10_prefactor": 14.1}, {"step": "cyclo[CCCHCHCHCH]* → CHCHCHCHCC*", "times": "2", "rev-vdW-DF2": [0.38, 1.39, -0.8, 1.7, 3.4], "r²SCAN+rVV10": [0.29, 1.43, -1.2, 1.3, 3.1], "optB88-vdW": [0.45, 1.42, -1.2, 1.4, 3.2], "RPBE": [0.61, 1.4, -0.9, 1.6, 3.3], "bonds_at_the_saddle": "C–C 2.13 Å", "log10_prefactor": 13.9}, {"step": "CHCHCHCHCC* → CCHCHCHCC* + H*", "times": "2", "rev-vdW-DF2": [-0.24, 0.57, 8.8, 9.7, 10.3], "r²SCAN+rVV10": [-0.08, 0.71, 7.4, 8.5, 9.3], "optB88-vdW": [-0.16, 0.63, 8.3, 9.2, 9.9], "RPBE": [-0.28, 0.51, 9.5, 10.3, 10.8], "bonds_at_the_saddle": "C–H 1.40 Å", "log10_prefactor": 14.8}, {"step": "CCHCHCHCC* → CHCHCHCC* + C*", "times": "2", "rev-vdW-DF2": [-0.67, 0.84, 4.1, 5.6, 6.6], "r²SCAN+rVV10": [-0.79, 0.82, 4.4, 5.8, 6.8], "optB88-vdW": [-0.61, 0.97, 2.8, 4.4, 5.6], "RPBE": [-0.43, 1.14, 1.0, 3.0, 4.4], "bonds_at_the_saddle": "C–C 1.76 Å", "log10_prefactor": 13.0}, {"step": "CHCHCHCC* → CCHCHCC* + H*", "times": "2", "rev-vdW-DF2": [0.24, 0.97, 4.8, 6.4, 7.5], "r²SCAN+rVV10": [0.42, 1.11, 3.4, 5.2, 6.5], "optB88-vdW": [0.34, 1.03, 4.2, 5.9, 7.1], "RPBE": [0.29, 0.96, 4.9, 6.5, 7.6], "bonds_at_the_saddle": "C–H 1.47 Å", "log10_prefactor": 15.0}, {"step": "2 H* → H2*", "times": "4", "rev-vdW-DF2": [0.37, 0.56, 6.6, 7.8, 8.6], "r²SCAN+rVV10": [0.29, 0.45, 7.8, 8.8, 9.4], "optB88-vdW": [0.26, 0.44, 7.8, 8.8, 9.4], "RPBE": [0.26, 0.42, 8.0, 8.9, 9.6], "bonds_at_the_saddle": "H–H 1.35 Å", "log10_prefactor": 12.7}, {"step": "H2* → H2(g)", "times": "4", "rev-vdW-DF2": [0.58, 0.58, 9.6, 10.5, 11.2], "r²SCAN+rVV10": [0.69, 0.69, 8.4, 9.5, 10.3], "optB88-vdW": [0.55, 0.55, 9.9, 10.7, 11.3], "RPBE": [0.33, 0.33, 12.3, 12.7, 13.0], "log10_prefactor": 15.6}, {"step": "Mo* → Mo(s)", "reaction_energy_eV": {"rev-vdW-DF2": -2.04, "r²SCAN+rVV10": -2.27, "optB88-vdW": -1.96, "RPBE": -2.14}}, {"step": "2 Mo(s) + N* → Mo2N(s)", "times": "1/2", "reaction_energy_eV": {"rev-vdW-DF2": 0.17, "r²SCAN+rVV10": 0.2, "optB88-vdW": 0.15, "RPBE": 0.36}}]}, {"dose": "H2", "sum": "2 CCHCHCC* + 4 H2(g) + 2 C* → 6 C2H2(g)", "steps": [{"step": "CCHCHCC* → CHCHCC* + C*", "times": "2", "rev-vdW-DF2": [-0.51, 0.8, 4.2, 5.6, 6.6], "r²SCAN+rVV10": [-0.61, 0.77, 4.5, 5.9, 6.8], "optB88-vdW": [-0.43, 0.94, 2.7, 4.3, 5.5], "RPBE": [-0.31, 1.02, 1.8, 3.6, 4.9], "bonds_at_the_saddle": "C–C 1.87 Å", "log10_prefactor": 12.6}, {"step": "CHCHCC* → CHCHC* + C*", "times": "2", "rev-vdW-DF2": [-0.28, 1.24, -0.2, 2.0, 3.7], "r²SCAN+rVV10": [-0.17, 1.29, -0.7, 1.7, 3.3], "optB88-vdW": [-0.25, 1.32, -1.1, 1.4, 3.1], "RPBE": [-0.31, 1.32, -1.0, 1.4, 3.1], "bonds_at_the_saddle": "C–C 1.86 Å", "log10_prefactor": 13.0}, {"step": "CHCHC* → C2H2* + C*", "times": "2", "rev-vdW-DF2": [-1.06, 0.61, 6.8, 7.8, 8.6], "r²SCAN+rVV10": [-1.07, 0.53, 7.6, 8.5, 9.2], "optB88-vdW": [-0.98, 0.75, 5.3, 6.6, 7.5], "RPBE": [-0.77, 0.68, 6.1, 7.2, 8.1], "bonds_at_the_saddle": "C–C 1.83 Å", "log10_prefactor": 13.2}, {"step": "H2(g) → H2*", "times": "4", "rev-vdW-DF2": [-0.58, 0.0, 5.8, 5.7, 5.7], "r²SCAN+rVV10": [-0.69, 0.0, 5.8, 5.7, 5.7], "optB88-vdW": [-0.55, 0.0, 5.8, 5.7, 5.7], "RPBE": [-0.33, 0.0, 5.8, 5.7, 5.7]}, {"step": "H2* → 2 H*", "times": "4", "rev-vdW-DF2": [-0.37, 0.18, 12.2, 12.4, 12.6], "r²SCAN+rVV10": [-0.29, 0.15, 12.5, 12.7, 12.8], "optB88-vdW": [-0.26, 0.19, 12.2, 12.4, 12.6], "RPBE": [-0.26, 0.17, 12.4, 12.6, 12.7], "bonds_at_the_saddle": "H–H 1.35 Å", "log10_prefactor": 14.0}, {"step": "C2H2* → C2H2(g)", "times": "6", "rev-vdW-DF2": [2.76, 2.76, -12.7, -7.6, -4.1], "r²SCAN+rVV10": [2.93, 2.93, -14.6, -9.2, -5.4], "optB88-vdW": [2.66, 2.66, -11.6, -6.7, -3.3], "RPBE": [1.91, 1.91, -3.7, -0.2, 2.3], "log10_prefactor": 16.6}, {"step": "C* + H* → CH*", "times": "4", "rev-vdW-DF2": [0.25, 0.76, 4.5, 6.0, 7.0], "r²SCAN+rVV10": [0.2, 0.73, 5.0, 6.4, 7.3], "optB88-vdW": [0.16, 0.74, 4.8, 6.3, 7.2], "RPBE": [0.09, 0.7, 5.3, 6.6, 7.5], "bonds_at_the_saddle": "C–H 1.51 Å", "log10_prefactor": 12.8}, {"step": "CH* + H* → CH2*", "times": "4", "rev-vdW-DF2": [0.59, 0.66, 5.2, 6.6, 7.5], "r²SCAN+rVV10": [0.54, 0.62, 5.7, 7.0, 7.8], "optB88-vdW": [0.54, 0.63, 5.5, 6.8, 7.7], "RPBE": [0.53, 0.61, 5.7, 7.0, 7.9], "bonds_at_the_saddle": "C–H 1.48 Å", "log10_prefactor": 12.4}, {"step": "CH2* + C* → CH2C*", "times": "4", "rev-vdW-DF2": [0.21, 1.42, -2.8, 0.0, 1.9], "r²SCAN+rVV10": [0.18, 1.46, -3.2, -0.4, 1.6], "optB88-vdW": [0.12, 1.33, -1.9, 0.7, 2.6], "RPBE": [-0.02, -1.0, 1.4, 3.2], "bonds_at_the_saddle": "C–C 2.19 Å", "log10_prefactor": 12.5}, {"step": "CH2C* → CHC* + H*", "times": "4", "rev-vdW-DF2": [0.39, 0.77, 6.1, 7.4, 8.2], "r²SCAN+rVV10": [0.47, 0.79, 5.9, 7.2, 8.1], "optB88-vdW": [0.46, 0.8, 5.8, 7.1, 8.0], "RPBE": [0.58, 0.9, 4.7, 6.2, 7.3], "bonds_at_the_saddle": "C–H 1.72 Å", "log10_prefactor": 14.1}, {"step": "CHC* + H* → C2H2*", "times": "4", "rev-vdW-DF2": [0.16, 0.48, 7.1, 8.0, 8.7], "r²SCAN+rVV10": [0.1, 0.44, 7.6, 8.5, 9.1], "optB88-vdW": [0.06, 0.46, 7.3, 8.3, 8.9], "RPBE": [0.06, 0.44, 7.6, 8.5, 9.1], "bonds_at_the_saddle": "C–H 1.57 Å", "log10_prefactor": 12.3}]}, {"dose": "NH3", "sum": "1/2 Mo2N(s) + NH3(g) → MoN(s) + 3/2 H2(g) + 1/2 N*", "steps": [{"step": "NH3(g) → NH3*", "rev-vdW-DF2": [-1.28, 0.0, 5.3, 5.2, 5.2], "r²SCAN+rVV10": [-1.35, 0.0, 5.3, 5.2, 5.2], "optB88-vdW": [-1.3, 0.0, 5.3, 5.2, 5.2], "RPBE": [-0.73, 0.0, 5.3, 5.2, 5.2]}, {"step": "NH3* → NH2* + H*", "rev-vdW-DF2": [-0.25, 1.12, 2.8, 4.5, 5.7], "r²SCAN+rVV10": [-0.26, 1.17, 2.3, 4.1, 5.3], "optB88-vdW": [-0.2, 1.15, 2.4, 4.2, 5.4], "RPBE": [-0.05, 1.24, 1.5, 3.4, 4.8], "bonds_at_the_saddle": "N–H 1.48 Å", "log10_prefactor": 14.3}, {"step": "NH2* → NH* + H*", "rev-vdW-DF2": [-0.28, 1.1, 2.9, 4.7, 6.0], "r²SCAN+rVV10": [-0.14, 1.23, 1.5, 3.5, 5.0], "optB88-vdW": [-0.21, 1.15, 2.4, 4.3, 5.6], "RPBE": [-0.09, 1.4, 3.4, 4.9], "bonds_at_the_saddle": "N–H 1.34 Å", "log10_prefactor": 14.4}, {"step": "NH* → H* + N*", "rev-vdW-DF2": [-0.07, 1.09, 2.9, 4.7, 6.0], "r²SCAN+rVV10": [-0.04, 1.09, 2.9, 4.7, 5.9], "optB88-vdW": [-0.01, 1.12, 2.5, 4.4, 5.7], "RPBE": [0.01, 1.11, 2.6, 4.5, 5.8], "bonds_at_the_saddle": "N–H 1.45 Å", "log10_prefactor": 14.3}, {"step": "Mo2N(s) + N* → 2 MoN(s)", "times": "1/2", "reaction_energy_eV": {"rev-vdW-DF2": 0.16, "r²SCAN+rVV10": 0.08, "optB88-vdW": 0.11, "RPBE": 0.35}}, {"step": "2 H* → H2*", "times": "3/2", "values": "as above"}, {"step": "H2* → H2(g)", "times": "3/2", "values": "as above"}]}]}, "competing_reactions": {"fastest_steps_of_each_reactant_and_ligand": {"Mo(C6H6)2*": [{"step": "Mo(C6H6)2* → Mo(cyclo[CCHCHCHCHCH])(C6H6)* + H*", "values": "as above"}, {"step": "Mo(C6H6)2* → Mo(C6H6)* + C6H6*", "note": "Its top isn't a converged saddle, but is held where a learned potential's was.", "rev-vdW-DF2": [-2.69, 0.3, 2.5, 4.0], "r²SCAN+rVV10": [-2.89, 1.27, 0.0, 2.2, 3.8], "optB88-vdW": [-2.78, 1.2, 0.8, 2.9, 4.4], "RPBE": [-2.18, 1.26, 0.1, 2.3, 3.9], "log10_prefactor": 13.4}, {"step": "Mo(C6H6)2* → Mo(C6H6)2(g)", "rev-vdW-DF2": [1.68, 1.68, -1.0, 2.2, 4.4], "r²SCAN+rVV10": [1.9, 1.9, -3.3, 0.3, 2.8], "optB88-vdW": [1.62, 1.62, -0.3, 2.7, 4.8], "RPBE": [-0.29, 0.0, 13.0, 13.1, 13.1], "log10_prefactor": 17.0}], "H2*": [{"step": "H2* → 2 H*", "values": "as above"}, {"step": "H2* → H2(g)", "values": "as above"}], "NH3*": [{"step": "NH3* + NH* → 2 NH2*", "rev-vdW-DF2": [0.03, 0.74, 5.2, 6.3, 7.1], "r²SCAN+rVV10": [-0.11, 0.61, 6.5, 7.4, 8.0], "optB88-vdW": [0.01, 0.73, 5.3, 6.4, 7.2], "RPBE": [0.04, 0.69, 5.6, 6.7, 7.4], "bonds_at_the_saddle": "N–H 1.39 Å, N–H 1.22 Å", "log10_prefactor": 12.8}, {"step": "NH3* + N* → NH2* + NH*", "rev-vdW-DF2": [-0.19, 0.85, 4.3, 5.6, 6.5], "r²SCAN+rVV10": [-0.21, 0.8, 4.8, 6.0, 6.9], "optB88-vdW": [-0.2, 0.87, 4.0, 5.3, 6.3], "RPBE": [-0.06, 0.88, 3.9, 5.3, 6.2], "bonds_at_the_saddle": "N–H 1.20 Å, N–H 1.45 Å", "log10_prefactor": 13.0}, {"step": "NH3* → NH3(g)", "rev-vdW-DF2": [1.28, 1.28, 2.6, 4.8, 6.3], "r²SCAN+rVV10": [1.35, 1.35, 1.9, 4.2, 5.7], "optB88-vdW": [1.3, 1.3, 2.5, 4.7, 6.2], "RPBE": [0.73, 0.73, 8.5, 9.7, 10.4], "log10_prefactor": 16.1}, {"step": "NH3* → NH2* + H*", "values": "as above"}], "C6H6*": [{"step": "C6H6* → cyclo[CCHCHCHCHCH]* + H*", "rev-vdW-DF2": [0.46, 1.15, 2.1, 4.0, 5.3], "r²SCAN+rVV10": [0.57, 1.28, 0.7, 2.8, 4.3], "optB88-vdW": [0.56, 1.22, 1.4, 3.4, 4.8], "RPBE": [0.52, 1.17, 1.8, 3.8, 5.2], "bonds_at_the_saddle": "C–H 1.72 Å", "log10_prefactor": 14.1}, {"step": "C6H6* → C6H6(g)", "rev-vdW-DF2": [2.55, 2.55, -10.1, -5.4, -2.1], "r²SCAN+rVV10": [2.86, 2.86, -13.4, -8.1, -4.4], "optB88-vdW": [2.49, 2.49, -9.5, -4.8, -1.6], "RPBE": [0.9, 0.9, 7.5, 9.1, 10.3], "log10_prefactor": 17.1}]}, "the_precursor_alone": {"about": "One dose and purge of the precursor on the clean face at 400 °C, in rev-vdW-DF2's simulation.", "gases_given_off_less_taken_up_per_nm2": {"H2(g)": 4.4, "Mo(C6H6)2(g)": -1.5, "C6H6(g)": 0.6}, "left_on_each_nm2": {"N*": 5.0, "C*": 2.4, "CCHCHCC*": 2.0, "Mo(cyclo[CCHCHCHCHCH])(C6H6)*": 0.14, "C2*": 0.085}, "one_of_its_routes": "Mo(C6H6)2(g) → Mo(s) + C6H6(g) + CCHCHCC* + 2 H2(g) + C*", "steps": [{"step": "Mo(C6H6)2(g) → Mo(C6H6)2*", "values": "as above"}, {"step": "Mo(C6H6)2* → Mo(cyclo[CCHCHCHCHCH])(C6H6)* + H*", "values": "as above"}, {"step": "Mo(cyclo[CCHCHCHCHCH])(C6H6)* → Mo(C6H6)* + cyclo[CCHCHCHCHCH]*", "values": "as above"}, {"step": "Mo(C6H6)* → Mo* + C6H6*", "note": "Its top is the highest of several saddles.", "rev-vdW-DF2": [-0.17, 0.63, 5.8, 6.8, 7.5], "r²SCAN+rVV10": [-0.12, 0.67, 5.3, 6.4, 7.2], "optB88-vdW": [-0.19, 0.57, 6.4, 7.3, 7.9], "RPBE": [0.4, 1.17, 0.1, 2.1, 3.5], "bonds_at_the_saddle": "Mo–C 2.83 Å", "log10_prefactor": 12.3}, {"step": "C6H6* → C6H6(g)", "values": "as above"}, {"step": "cyclo[CCHCHCHCHCH]* → cyclo[CCCHCHCHCH]* + H*", "values": "as above"}, {"step": "cyclo[CCCHCHCHCH]* → CHCHCHCHCC*", "values": "as above"}, {"step": "CHCHCHCHCC* → CCHCHCHCC* + H*", "values": "as above"}, {"step": "CCHCHCHCC* → CHCHCHCC* + C*", "values": "as above"}, {"step": "CHCHCHCC* → CCHCHCC* + H*", "values": "as above"}, {"step": "2 H* → H2*", "times": "2", "values": "as above"}, {"step": "H2* → H2(g)", "times": "2", "values": "as above"}, {"step": "Mo* → Mo(s)", "values": "as above"}]}, "by_thermodynamics": {"about": "Each reactant's most favourable overall reaction by itself or with the film, whatever its rate, among the calculated solids and this network's gases, by rev-vdW-DF2's free energy at 300 °C.", "Mo(C6H6)2": {"reaction": "23 Mo2N(s) + Mo(C6H6)2(g) → 12 Mo2C(s) + 23 MoN(s) + 6 H2(g)", "electronic energy, and free energy at 200, 300 and 400 °C with each gas at 1 bar, in eV": {"rev-vdW-DF2": [-8.66, -11.52, -11.82, -12.11], "r²SCAN+rVV10": [-8.81, -11.66, -11.96, -12.25], "optB88-vdW": [-8.41, -11.26, -11.56, -11.85], "RPBE": [-5.27, -8.13, -8.43, -8.72]}, "agreement": "The functionals agree on the sign at 300 °C, where they differ by up to 3.53 eV, or 32% of its mean size."}, "H2": "none", "NH3": {"reaction": "Mo2N(s) + NH3(g) → 2 MoN(s) + 3/2 H2(g)", "electronic energy, and free energy at 200, 300 and 400 °C with each gas at 1 bar, in eV": {"rev-vdW-DF2": [-0.3, -0.66, -0.67, -0.69], "r²SCAN+rVV10": [-0.24, -0.6, -0.61, -0.63], "optB88-vdW": [-0.39, -0.75, -0.76, -0.78], "RPBE": [0.36, 0.0, -0.01, -0.03]}, "agreement": "The functionals agree on the sign at 300 °C, where they differ by up to 0.75 eV, or 146% of its mean size."}}, "decomposition_in_the_gas": {"method": "Single points in Gaussian bases in our DFT code, on PBE0-D3(BJ) structures, for the single steps that a search with the learned potential OrbMol-v2 found likeliest. Saddles have transition-state theory's rates, and bonds that break without one a ceiling, from rejoining at every collision. The rates are for 10 Pa of the vapour in 100 Pa of N2, and are forward ones alone, so less is lost where the products rejoin. Surfaces, chains and routes of several steps aren't counted, and can be far faster. Against 5 measured rates of silanes' and aluminium alkyls' eliminations at high pressure, the rates were off by a mean factor of 18.1 in ωB97M-V, 19.8 in PBE0-D3(BJ) and 86.0 in r²SCAN-D4. As free-energy barriers, in ωB97M-V, 8 differences between them of over 0.2 eV (0.68 on average) were 29% off, and 100% had the right sign. So ωB97M-V missed our pass mark (tenfold, with differences under 50% off and 85% right in sign). No transition metal's rate was checked, nor the slowing at low pressure. These rates aren't in the simulation.", "Mo(C6H6)2": {"fastest_at_400_°C": "Mo(C6H6)2 → Mo(C6H6) + C6H6", "doubts": ["Some of these results are doubtful; see the notes after them."], "log10 of a ceiling on the calculated channels' forward rate per second at 200, 300 and 400 °C": {"ωB97M-V": [-17.1, -10.8, -6.5], "PBE0-D3(BJ)": [-18.5, -12.0, -7.5], "r²SCAN-D4": [-19.0, -12.4, -7.8], "ωB97M(2)": [-22.4, -15.2, -10.2], "CCSD(T)": [-21.3, -14.3, -9.4]}, "notes_on_the_results": {"doubts": ["ωB97M-V's energy of Mo(C6H6)2 → Mo(C6H6) + C6H6 is 38 kJ/mol below CCSD(T)'s 370 (both electronic), so the main value is unsure."]}}, "H2": {"fastest_at_400_°C": "H2 → 2 H", "log10 of a ceiling on the calculated channels' forward rate per second at 200, 300 and 400 °C": {"ωB97M-V": [-39.8, -31.6, -25.8], "PBE0-D3(BJ)": [-38.0, -30.1, -24.5], "r²SCAN-D4": [-39.4, -31.3, -25.6], "ωB97M(2)": [-39.8, -31.6, -25.8], "CCSD(T)": [-40.2, -31.9, -26.1]}}, "NH3": {"fastest_at_400_°C": "NH3 → NH2 + H", "log10 of a ceiling on the calculated channels' forward rate per second at 200, 300 and 400 °C": {"ωB97M-V": [-38.2, -29.6, -23.6], "PBE0-D3(BJ)": [-36.8, -28.6, -22.7], "r²SCAN-D4": [-36.3, -28.1, -22.3], "ωB97M(2)": [-38.4, -29.8, -23.8], "CCSD(T)": [-37.9, -29.4, -23.5]}}}}, "simulated_growth": {"about": "Simulated every 25 °C. Growth is the metal's atoms a nm² in the last cycle, and counts from 0.15. It's unlimited, as in chemical vapour deposition, if it's over 30 or if a dose of the precursor by itself still deposits over a quarter as much after 200 to 1,900 s of it, on the shared steps, which lack any traps or routes that this cycle's add. That deposit may then still be changing, by tenfold or more. What one reactant deposits otherwise is named at about that share, and etching is a net loss of the metal. Such rates assume an endless supply of gas. Self-limited growth needn't be saturated, since the cycle may clear the residues that stop a reactant by itself. A window is where growth is self-limited, the metal's share of the deposit is within 9 at.% of the film's, the precursor doesn't go on depositing with its residues, and no foreign solid is named. One is named only if it's favoured at the end of every dose (in unlimited growth, of the precursor's), among the elements and the incomplete set of compounds, nearly all binary, that were calculated. The face also has to hold over one atom a nm² of each of its foreign elements, even if only in whole ligands, so a solid may be favoured within a window too. Of several, the one that gains most for each of its atoms is named, though another may be more stable. All four functionals put every checked deposition from a halide, a carbonyl or RuO4 too far uphill, by about half of its enthalpy's mean size, so a lack of growth, or etching, may be false even where they agree.", "doubt": "On a nitride the model has only some of the states through which a real cycle may run, and the metal has to lose its halogens and organic ligands before it joins the film. That can decide the outcome, so a lack of growth may be false. In rev-vdW-DF2 a deposit of another composition grows at 575 to 650 °C, which doesn't count as the film. At 575 °C the solids gain 0.99 N for each Mo. The precursor's carbon has no sink in the model's main runs, so any that stays shuts the face, and limits the growth by assumption. A lack of deposition by the precursor alone, or a window's upper end, is therefore no sign that it's stable. In the other limit, if its carbon can also become graphite with no barrier, which may be too easy, the precursor alone first goes on depositing at 350 °C in rev-vdW-DF2. Only bare C atoms and chains become graphite, so any other fragments can jam the face, and delay that by over 100 K. Near or below the simulated amounts of C* and N*, DFT's layers rebuild the face or react, so their saturation is unsure, and a real face may go on reacting.", "rev-vdW-DF2": {"outcomes": {"50 to 175 °C": "no growth of Mo2N", "200 to 550 °C": "no growth of Mo2N, with solid C favoured", "575 to 600 °C": "self-limited growth, off the film's composition, with solid C favoured", "625 °C": "self-limited growth, off the film's composition", "650 °C": "self-limited growth, off the film's composition; a dose converts or removes nearly all of the main solid within reach, so the amounts may depend on that assumed depth"}, "°C": [100, 150, 200, 250, 300, 350, 400], "Mo in a cycle": [0, 0, 0, 0, 0.011, 0.012, 0.0095], "N in a cycle": [0, 0, 0, 0, 0.011, 0.012, 0.0095], "Mo from the precursor alone, with no sink for its carbon": [0, 0, 0, 0, 0.012, 0, 0], "Mo from the precursor alone, if its residues can form solids, and its carbon graphite, with no barrier": [0, 0, 0, 0, 0.017, 0.28, 1.8], "still_changing_in_the_last_cycle": "50, 300 and 400 °C", "C left in broken ligands by its first dose": [8.5, 8.5, 8.5, 8.5, 8.5, 9.4, 13], "at_400_°C_where_the_cycles_give_no_growth": {"left_on_each_nm2": {"N*": 11, "C*": 5.3, "CCHCHCC*": 0.2}, "most_limiting_step": "CH3* + H* → CH4*, in the dose and purge of H2. Its barrier on the bare face is 0.82 eV. Made ten times faster both ways, it raises the growth a few cycles later from 0.011 to 0.052, the most of 29 tried that pile up no residue. Over the last 20 of 200 more cycles the mean growth is 0.052 with that haste, and 0.012 without."}}, "r²SCAN+rVV10": {"outcomes": {"50 to 300 °C": "no growth of Mo2N", "325 to 500 °C": "no growth of Mo2N, with solid C favoured", "525 to 600 °C": "self-limited growth, off the film's composition, with solid C favoured", "625 to 650 °C": "self-limited growth, off the film's composition"}, "°C": [100, 150, 200, 250, 300, 350, 400], "Mo in a cycle": [0, 0, 0, 0, 0, 0.023, 0.049], "N in a cycle": [0, 0, 0, 0, 0, 0.023, 0.049], "Mo from the precursor alone, with no sink for its carbon": [0, 0, 0, 0, 0, 0.0058, 0.015], "Mo from the precursor alone, if its residues can form solids, and its carbon graphite, with no barrier": [0, 0, 0, 0, 0, 0.0066, 0.098], "still_changing_in_the_last_cycle": "75 °C", "C left in broken ligands by its first dose": [8.5, 8.5, 8.5, 8.5, 8.5, 8.5, 8.8], "at_400_°C_where_the_cycles_give_no_growth": {"left_on_each_nm2": {"N*": 11, "C*": 5.0, "Mo(cyclo[CCHCHCHCHCH])(C6H6)*": 0.087}, "most_limiting_step": "CH3* + H* → CH4*, in the dose and purge of H2. Its barrier on the bare face is 0.86 eV. Made ten times faster both ways, it raises the growth a few cycles later from 0.049 to 0.13, the most of 32 tried that pile up no residue. Over the last 20 of 200 more cycles the mean growth is 0.13 with that haste, and 0.049 without."}}, "optB88-vdW": {"outcomes": {"50 to 175 °C": "no growth of Mo2N", "200 to 525 °C": "no growth of Mo2N, with solid C favoured", "550 to 575 °C": "self-limited growth, off the film's composition, with solid C favoured", "600 to 625 °C": "self-limited growth, off the film's composition", "650 °C": "self-limited growth, off the film's composition; a dose converts or removes nearly all of the main solid within reach, so the amounts may depend on that assumed depth"}, "°C": [100, 150, 200, 250, 300, 350, 400], "Mo in a cycle": [0, 0, 0, 0, 0.017, 0.012, 0.017], "N in a cycle": [0, 0, 0, 0, 0.017, 0.012, 0.017], "Mo from the precursor alone, with no sink for its carbon": [0, 0, 0, 0, 0.011, 0.009, 0], "Mo from the precursor alone, if its residues can form solids, and its carbon graphite, with no barrier": [0, 0, 0, 0, 0.013, 0.23, 1.7], "still_changing_in_the_last_cycle": "300 °C", "C left in broken ligands by its first dose": [8.5, 8.5, 8.5, 8.5, 8.5, 8.8, 11], "at_400_°C_where_the_cycles_give_no_growth": {"left_on_each_nm2": {"N*": 11, "C*": 3.9, "CCHCHCC*": 1.3}, "most_limiting_step": "None was found within a few cycles, but making CH3* + H* → CH4* ten times faster both ways helps later. Over the last 20 of 200 more cycles the mean growth is 0.055 with that haste, and 0.017 without. No other step was followed so long."}}, "RPBE": {"outcomes": {"50 to 475 °C": "no growth of Mo2N", "500 to 575 °C": "no growth of Mo2N, with solid Mo2C favoured", "600 to 650 °C": "no growth of Mo2N"}, "°C": [100, 150, 200, 250, 300, 350, 400], "Mo in a cycle": [0, 0, 0, 0, 0, 0, 0], "N in a cycle": [0, 0, 0, 0, 0.017, 0.0084, 0], "Mo from the precursor alone, with no sink for its carbon": [0, 0, 0, 0, 0, 0, 0], "Mo from the precursor alone, if its residues can form solids, and its carbon graphite, with no barrier": [0, 0, 0, 0, 0, 0, 0], "still_changing_in_the_last_cycle": "350 °C", "C left in broken ligands by its first dose": [0, 0, 0, 0, 0, 0, 0.01], "at_400_°C_where_the_cycles_give_no_growth": {"left_on_each_nm2": {"N*": 5.8, "C*": 1.1}, "most_limiting_step": "The face is still slowly filling with C, of which the doses remove less than they bring."}}, "rev-vdW-DF2, if every adsorbate crowds every other": {"50 to 75 °C": "no growth of Mo2N", "100 to 125 °C": "no growth of Mo2N, with solid Mo2C favoured", "150 to 200 °C": "no growth of Mo2N, with solid MoC favoured", "225 to 450 °C": "no growth of Mo2N, with solid C favoured", "475 to 500 °C": "no growth of Mo2N", "525 to 625 °C": "no growth of Mo2N, with solid C favoured", "650 °C": "self-limited growth, off the film's composition, with solid C favoured"}}, "one_simulated_cycle": {"about": "Cycle 100 of rev-vdW-DF2's simulation at 575 °C, on each nm². Only the largest amounts are given.", "doses": [{"dose": "Mo(C6H6)2", "gases_given_off_less_taken_up": {"H2(g)": 0.61, "Mo(C6H6)2(g)": -0.19, "C6H6(g)": 0.076, "N2(g)": 0.045, "HCN(g)": 0.01}, "left_after_its_purge": {"N*": 5.7, "C*": 5.4, "CCHCHCC*": 0.3}, "change_in_solids": {"MoN(s)": -0.34, "Mo2N(s)": 0.25}}, {"dose": "H2", "gases_given_off_less_taken_up": {"C2H2(g)": 0.64, "H2(g)": -0.53, "N2(g)": 0.088, "CH4(g)": 0.074, "NH3(g)": 0.0094, "CH3(g)": 0.0091, "HCN(g)": 0.007}, "left_after_its_purge": {"N*": 5.6, "C*": 5.5}, "change_in_solids": {"MoN(s)": -0.38, "Mo2N(s)": 0.19}}, {"dose": "NH3", "gases_given_off_less_taken_up": {"H2(g)": 52, "NH3(g)": -35, "N2(g)": 17, "HCN(g)": 0.44}, "left_after_its_purge": {"N*": 5.7, "C*": 5.1}, "change_in_solids": {"MoN(s)": 0.9, "Mo2N(s)": -0.44, "Mo(s)": -0.022}}]}, "simulated_window_up_to_400_°C": {"rev-vdW-DF2": "none", "r²SCAN+rVV10": "none", "optB88-vdW": "none", "RPBE": "none", "agreement": "No functional has one.", "rev-vdW-DF2, if every adsorbate crowds every other": "none"}}